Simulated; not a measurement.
{"formula": "C12H10N2NiO4", "space_group": "C2/c", "property": "relaxed structure and formation energy", "method": {"name": "r²SCAN+rVV10", "program": "dft", "known_error": "On molecular and organic crystals with hydrogen in our tests, none with a Hubbard U, it put 14 formation energies 0.1 eV per atom below their measured enthalpies, and made volumes 5% too small, on average. Its competing phases and elements may have used one too. Put on one zero, their energies agreed within 0.13 meV per atom in nine of ten, but about one magnetic run in fifty ended in another state."}, "notes": ["The hull is built from a list of measured and predicted phases of these elements, in the same method. Most of those were relaxed by a learned potential and then loosely by DFT, which in a few left the potential's cell as it was.", "In our tests the cohesive energies of 22 transition metals missed by 0.4 eV per atom on average, and a compound carries its elements' errors in proportion.", "The formation energy leaves out zero-point energy, which matters with so much hydrogen.", "An organic compound can lie far above the hull and still keep, since its bonds change only over high barriers.", "The groups are judged by their atoms' distances, and leave out bonds to metals.", "A label such as H1 counts that element's sites, in the structure's order.", "The formation energy is relative to N₂ molecules, H₂ molecules, ferromagnetic fcc Ni, graphite and O₂ molecules.", "Our list of phases has no other structure of this formula, so none was compared.", "Without a U, the gap in r²SCAN+rVV10 of a compound with moments on an open d shell can be several times too narrow.", "r²SCAN+rVV10 can choose the wrong magnetic order, or give one to a crystal that really has none."], "structure": {"cell": {"a": 14.065, "b": 10.445, "c": 8.633, "beta": 89.71}, "sites": [["N", "8f", 0.0907, 0.22, 0.155], ["H", "8f", -0.0071, 0.1702, 0.9893], ["H", "8f", 0.1003, 0.015, 0.8556], ["H", "8f", 0.1971, 0.2614, 0.31], ["H", "8f", 0.1869, 0.3935, 0.8056], ["H", "8f", 0.2354, 0.5178, 0.0394], ["Ni", "4e", 0, 0.3517, 0.25], ["C", "8f", 0.0445, 0.4642, 0.5301], ["C", "8f", 0.0644, 0.1526, 0.0302], ["C", "8f", 0.1246, 0.0666, 0.9568], ["C", "8f", 0.1791, 0.2039, 0.2097], ["C", "8f", 0.2155, 0.0484, 0.0151], ["C", "8f", 0.2432, 0.1187, 0.1439], ["O", "8f", 0.0751, 0.3721, 0.4504], ["O", "8f", 0.0802, 0.4965, 0.1538]], "relaxed_in": "r²SCAN+rVV10", "before_relaxation": {"source": "a measured one from the Crystallography Open Database", "space_group": "C2/c", "cell": {"a": 14.357, "b": 10.801, "c": 8.667, "beta": 91.52}, "sites": [["N", "8f", 0.0904, 0.2248, 0.1633], ["H", "8f", 0.0088, 0.1664, 0.9941], ["H", "8f", 0.1085, 0.029, 0.8884], ["H", "8f", 0.1946, 0.2577, 0.3083], ["H", "8f", 0.2014, 0.381, 0.7917], ["H", "8f", 0.2442, 0.4981, 0.004], ["Ni", "4e", 0, 0.3567, 0.25], ["C", "8f", 0.0439, 0.4655, 0.5324], ["C", "8f", 0.0679, 0.1569, 0.0391], ["C", "8f", 0.1274, 0.0743, 0.9749], ["C", "8f", 0.1764, 0.2103, 0.2231], ["C", "8f", 0.2145, 0.0584, 0.0378], ["C", "8f", 0.2395, 0.1274, 0.163], ["O", "8f", 0.073, 0.3752, 0.4547], ["O", "8f", 0.0795, 0.496, 0.1553]]}}, "values": {"formation_energy_eV_per_atom": -0.311, "energy_above_hull_meV_per_atom": 190, "cohesive_energy_eV_per_atom": 5.2, "band_gap_eV": 2.57, "gap_is_direct": true, "least_direct_gap_eV": 2.57, "density_g_per_cm3": 1.6, "volume_Å3_per_atom": 10.93, "magnetic_order": "antiferromagnetic", "kind_of_order_is_decided_in_this_method": true, "net_moment_μB_per_formula_unit": 0.0, "covalent_groups_of_non_metals_per_formula_unit": {"C5H5N": 2, "C2O4": 1}, "dimensions_of_bonding": 1, "is_polar": false, "nearest_neighbours_Å": {"H–C": 1.08, "C–O": 1.25, "N–C": 1.34, "Ni–O": 2.04}, "neighbours": {"N": "2 C at 1.34 Å (118° apart) and 1 Ni at 2.04 Å", "H1, H2, H3, H4 and H5": "1 C at 1.08 Å", "Ni": "4 O (2 at 2.04 and 2 at 2.06 Å) and 2 N at 2.04 Å [NiO₄N₂ octahedron, angles 82 to 96°]", "C1": "2 O at 1.25 and 1.26 Å (126° apart) and 1 C at 1.55 Å", "C2 and C4": "1 H at 1.08 Å, 1 N at 1.34 Å and 1 C at 1.39 Å (N–C–C 123°)", "C3, C5 and C6": "1 H at 1.08 Å and 2 C at 1.39 Å (C–C–C 119°)", "O1 and O2": "1 C at 1.25 to 1.26 Å and 1 Ni at 2.04 to 2.06 Å (C–O–Ni 111°)"}, "lowest_mixture_of_other_formulas": [{"formula": "(NH4)2CO3·H2O", "space_group": "Pnma", "share_of_atoms": 0.586, "formation_energy_eV_per_atom": -0.855, "structure_is_from": "OQMD"}, {"formula": "C", "share_of_atoms": 0.379}, {"formula": "Ni", "share_of_atoms": 0.035}], "energy_above_that_mixture_meV_per_atom": 190}, "measured": ["Measured at an unlisted temperature: a = 14.357 Å, b = 10.801 Å, c = 8.667 Å and β = 91.52° (Xuan et al., Acta Crystallographica E, 2008; COD 2219059). The relaxed volume is 5.6% smaller. In the measured cell, the relaxed fractional coordinates put every atom but H within 0.23 Å of its measured place, and every H within 0.40 Å. A measured place of H is often rough, above all where it was found with X-rays, which hardly see H and put it too near the atom that it is bonded to."], "notes_on_the_results": {"notes": ["DFT reaches this structure both by itself and after a learned potential has taken the relaxation's first steps. No distortion of lower symmetry was looked for, except any that an order of spins or orbitals brings, so the crystal may be unstable against one.", "Its volume ends 6% smaller than in the measured structure from which it began. The calculation leaves out thermal and zero-point expansion.", "The strongest bonds, judged by their lengths, form chains, and the shortest contact between those is H–O at 2.30 Å. Between atoms other than H it is C–O at 3.25 Å.", "The band gap is direct, at the zone-boundary point k = (1, 0, 0). Here k is in the reciprocal axes of the conventional cell."]}, "run_times": {"relaxation_and_ground_state": ["The learned potential PET-OMat, first guess at the structure, which DFT may not use (58 atoms): 24 s on 4 vCPUs (Intel Xeon).", "r²SCAN+rVV10 single point, 14 runs: from 7 s (58 atoms, 12 k-points, light settings) to 26 s (58 atoms, 12 k-points, spin-polarised, light settings) on 16 vCPUs, summing to 3.5 min.", "r²SCAN+rVV10 relaxation, 4 runs (58 atoms, spin-polarised): from 29 s (12 k-points, 9 steps) to 98 s (72 k-points, 3 steps) on 16 vCPUs (AMD EPYC), summing to 3.7 min.", "r²SCAN+rVV10 single point with band energies, 3 runs (58 atoms, 72 k-points, spin-polarised): from 76 s (bands at 24 k-points) to 2.3 min (bands at 58 k-points) on 16 vCPUs (AMD EPYC), summing to 4.9 min.", "Together these used 3.3 vCPU-hours."]}}